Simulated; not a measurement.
{"material": "GaN with Y on 8.33% of the cation sites, as a (0001) film at +1% biaxial strain", "series": ["GaN with 4 X on cation sites, in a cell of 48 formula units, as a film at +1% strain: the element X changes", "Wurtzites with 4 Y on cation sites, in a cell of 48 formula units, as a film at +1% strain: the host changes", "GaN with 4 Y on cation sites, in a cell of 48 formula units, as a film: the strain changes", "GaN with n Y on cation sites, in a cell of 48 formula units, as a film at +1% strain: the number n changes"], "method": "Plane-wave PAW DFT in our DFT code, with static nuclei, in a neutral periodic cell of 48 formula units, Ga44Y4N48. Structures were searched with the learned potential PET-MAD, which also proposed the steps, and relaxed on r²SCAN+rVV10's forces at the k-point (¼, ¼, ¼). Values in r²SCAN, PBEsol and LDA are each relaxed again in that functional, on its own lattice, and HSE06's are single points on the r²SCAN+rVV10 structures. Energies, gaps and charges are taken on four k-points that include Γ, after a search for lower electronic states, which also tries spin in the main method, and in the others if the gap is narrow. A gap is between the last filled and the first empty level there, a defect's included. The smooth cutoff is centred at 570 eV, or 510 eV in HSE06. The film is a bulk cell with no surfaces, whose plane is held at this strain from the same composition's stress-free wurtzite phase (positive is tensile). Its height is free. The cations are in one fixed quasi-random arrangement. Coordinations are Hoppe's effective ones, with their weighted bond lengths. The layered structure is the wurtzite's own cell, relaxed with each column's mean buckling held at zero, so it needn't be a minimum. Two cells' levels are lined up by the mean electrostatic potential at their N atoms. There is no vibrational, surface or interface energy.", "known_errors": ["The checks against measurements give mean differences, for r²SCAN+rVV10 unless another method is named. Our marks were set beforehand. A value's is in brackets, and changes between compositions or stresses have to be within 50% of their size, with 80% going the right way.", "The lattice constant a, against AlScN and GaScN films: 0.8% off on 13 values (mark 1%); the changes are 31% off; 9 of 9 go the right way. This met our marks.", "The ratio c/a, against AlScN, AlBN, GaScN and ZnMgO films: 0.9% off on 20 values (mark 1.5%); the changes are 33% off; 12 of 12 go the right way. This met our marks.", "The HSE06 gap, against AlScN, AlBN, AlYN and ZnMgO films: 12% off on 13 values (mark 10%); the changes are 39% off; 7 of 8 go the right way. This missed our marks.", "The dopant's share past which rock salt is lower than wurtzite, against where it first appears in films: 33% off on 4 values (mark 25%). This missed our marks. It's 49% against 35 to 40% in AlScN, 37% against 58% in ZnMgO, and 19% against 30% in AlCrN.", "Other dopants weren't checked, nor the effects of vacancies or strain.", "VASP's r²SCAN+rVV10 differs by 1% on 7 energies (of 339 meV per formula unit on average).", "In undoped crystals, on 33 energies (of 350 meV per formula unit on average), the differences from the RPA are 3% for r²SCAN+rVV10, 5% for r²SCAN, 9% for PBEsol, 6% for LDA and 4% for HSE06.", "A doped cell's stress-free phases are searched twice, the second time harder. So a lower form may remain.", "Another quasi-random arrangement of the dopants changed 36 energies between phases by 5% on average, and 27 meV per formula unit at most."], "energy_over_the_wurtzite_phase_meV_per_formula_unit": {"layered hexagonal (held flat)": {"r²SCAN+rVV10": 461.2, "r²SCAN": 457.4, "PBEsol": 436.2, "LDA": 457.3, "HSE06": 462.8, "methods_agree_on_the_sign": "yes"}}, "lowest_of_these": {"r²SCAN+rVV10": "wurtzite", "r²SCAN": "wurtzite", "PBEsol": "wurtzite", "LDA": "wurtzite", "HSE06": "wurtzite"}, "changes": {"from": "GaN with Y on 8.33% of the cation sites, as a (0001) film at 0% biaxial strain", "the layered hexagonal (held flat) phase's energy over the wurtzite phase's, in meV per formula unit": {"r²SCAN+rVV10": -46.6, "r²SCAN": -41.7, "PBEsol": -44.7, "LDA": -48.5, "HSE06": -42.8, "methods_agree_on_the_sign": "yes"}, "the wurtzite phase's gap, in eV": {"r²SCAN+rVV10": -0.15, "r²SCAN": -0.14, "PBEsol": -0.14, "LDA": -0.15, "HSE06": -0.15, "methods_agree_on_the_sign": "yes"}, "the wurtzite phase's last filled and first empty levels, in eV": {"HSE06": [0.08, -0.08]}}, "phases": {"wurtzite": {"search": "PET-MAD relaxed 17 starts, of which 17 kept this phase, and r²SCAN+rVV10 refined 1.", "r²SCAN+rVV10": {"a_A": 3.264, "c_A": 5.177, "c_over_a": 1.586, "mean_u": 0.3825, "least_and_most_buckling_of_a_column_A": [0.46, 0.66], "volume_per_cation_site_A3": 23.88, "by_element": {"Ga": {"coordination": 4.0, "bond_A": 1.961, "bader_charge_e": 1.65}, "Y": {"coordination": 4.0, "bond_A": 2.212, "bader_charge_e": 2.01}, "N": {"coordination": 3.9, "bond_A": 1.97, "bader_charge_e": -1.68}}, "mean_stress_in_the_plane_GPa": 3.7}, "r²SCAN": {"a_A": 3.271, "c_A": 5.188}, "PBEsol": {"a_A": 3.268, "c_A": 5.184}, "LDA": {"a_A": 3.238, "c_A": 5.138}, "gap_eV": {"r²SCAN+rVV10": 2.2, "r²SCAN": 2.2, "PBEsol": 1.76, "LDA": 1.98, "HSE06": 3.06}}, "layered hexagonal (held flat)": {"r²SCAN+rVV10": {"a_A": 3.264, "c_A": 4.986, "c_over_a": 1.528, "mean_u": 0.5, "least_and_most_buckling_of_a_column_A": [0.0, 0.0], "volume_per_cation_site_A3": 23.0, "by_element": {"Ga": {"coordination": 3.1, "bond_A": 1.874, "bader_charge_e": 1.69}, "Y": {"coordination": 4.3, "bond_A": 2.189, "bader_charge_e": 2.0}, "N": {"coordination": 3.0, "bond_A": 1.88, "bader_charge_e": -1.71}}, "mean_stress_in_the_plane_GPa": -12.2}, "r²SCAN": {"a_A": 3.271, "c_A": 5.044}, "PBEsol": {"a_A": 3.268, "c_A": 4.989}, "LDA": {"a_A": 3.238, "c_A": 4.931}, "gap_eV": {"r²SCAN+rVV10": 2.09, "r²SCAN": 2.06, "PBEsol": 1.63, "LDA": 1.89, "HSE06": 2.91}, "last_filled_and_first_empty_levels'_shifts_from_the_wurtzite_phase_eV": {"HSE06": [0.36, 0.22]}}}, "r²SCAN+rVV10_structure_of_the_wurtzite_phase": {"cell_A": [[9.792, 0.0, 0.0], [0.0, 11.306, 0.0], [0.0, 0.0, 10.353]], "fractional_positions": {"Ga": "0.9993 0.0022 0.0002; 0.1651 0.2505 0.9987; 0.0014 0.1667 0.2513; 0.1566 0.4142 0.2470; 0.9936 0.9996 0.5013; 0.1599 0.2518 0.5013; 0.9998 0.1674 0.7500; 0.1634 0.4191 0.7533; 0.9984 0.5006 0.0001; 0.1645 0.7495 0.9999; 0.0029 0.6674 0.2511; 0.1585 0.9154 0.2465; 0.9930 0.4979 0.5017; 0.1582 0.7540 0.5015; 0.0003 0.6655 0.7499; 0.1629 0.9164 0.7560; 0.3321 0.0003 0.0039; 0.5004 0.2471 0.0046; 0.3295 0.1727 0.2478; 0.5075 0.4069 0.2514; 0.5068 0.2441 0.4971; 0.3309 0.1601 0.7537; 0.3317 0.5014 0.0105; 0.4949 0.7531 0.9949; 0.3286 0.6801 0.2487; 0.5024 0.9202 0.2462; 0.5067 0.7536 0.5063; 0.3273 0.6699 0.7516; 0.5006 0.9172 0.7545; 0.6686 0.0004 0.9998; 0.8342 0.2487 0.0005; 0.6701 0.1635 0.2501; 0.8363 0.4098 0.2512; 0.6748 0.9974 0.5003; 0.8337 0.2486 0.5003; 0.6690 0.1592 0.7498; 0.8391 0.4158 0.7518; 0.6685 0.4944 0.0015; 0.8400 0.7538 0.9979; 0.8390 0.9209 0.2505; 0.6783 0.4997 0.5040; 0.8349 0.7504 0.5047; 0.6724 0.6702 0.7537; 0.8362 0.9174 0.7511", "Y": "0.3329 0.9991 0.4897; 0.4997 0.4127 0.7453; 0.3284 0.5045 0.4753; 0.6666 0.6685 0.2417", "N": "0.0003 0.0050 0.1880; 0.1638 0.2512 0.1865; 0.9981 0.1637 0.4413; 0.1399 0.4077 0.4325; 0.0002 0.0018 0.6915; 0.1673 0.2507 0.6926; 0.9999 0.1672 0.9389; 0.1664 0.4178 0.9447; 0.9960 0.5017 0.1885; 0.1628 0.7504 0.1875; 0.9978 0.6630 0.4417; 0.1422 0.9107 0.4326; 0.0001 0.4995 0.6915; 0.1625 0.7533 0.6916; 0.0006 0.6655 0.9384; 0.1649 0.9167 0.9455; 0.3298 0.0030 0.1986; 0.5013 0.2434 0.1922; 0.3307 0.1890 0.4336; 0.5233 0.4079 0.4442; 0.3298 0.9947 0.7045; 0.4999 0.2245 0.6837; 0.3324 0.1668 0.9439; 0.4962 0.4157 0.9591; 0.3334 0.5019 0.2075; 0.4814 0.7626 0.1793; 0.3330 0.6972 0.4359; 0.5243 0.9099 0.4328; 0.3154 0.5099 0.6898; 0.5003 0.7500 0.6971; 0.3305 0.6661 0.9419; 0.5004 0.9200 0.9427; 0.6703 0.9995 0.1880; 0.8361 0.2459 0.1900; 0.6719 0.1615 0.4389; 0.8343 0.4130 0.4400; 0.6696 0.9949 0.6907; 0.8324 0.2492 0.6905; 0.6672 0.1667 0.9402; 0.8349 0.4143 0.9404; 0.6706 0.4801 0.1872; 0.8540 0.7616 0.1843; 0.6690 0.6652 0.4557; 0.8349 0.9142 0.4402; 0.6869 0.5088 0.6916; 0.8374 0.7530 0.6942; 0.6678 0.6668 0.9487; 0.8345 0.9189 0.9393"}}, "run_times": ["one phase's search with PET-MAD, and its r²SCAN+rVV10 relaxations in our DFT code (96 atoms): 141 s on 4 vCPUs (AMD EPYC).", "one phase's search with PET-MAD, and its r²SCAN+rVV10 relaxations in our DFT code (96 atoms): 112 s on 8 vCPUs (AMD EPYC).", "one phase's r²SCAN+rVV10 relaxations in our DFT code as a clamped film, with starts and steps from PET-MAD (96 atoms): 105 s on 8 vCPUs (AMD EPYC).", "one route's r²SCAN+rVV10 relaxations and elastic bands in our DFT code, with starts and steps from PET-MAD (96 atoms): 980 s on 8 vCPUs (Intel Xeon).", "r²SCAN+rVV10 single points in our DFT code, with a search for lower electronic states and Bader charges (96 atoms): 681 s on 8 vCPUs (AMD EPYC).", "the phases, bands and saddle relaxed again in r²SCAN, in our DFT code, with steps from PET-MAD (96 atoms): 701 s on 8 vCPUs (Intel Xeon).", "r²SCAN single points in our DFT code, with a search for lower electronic states (96 atoms): 300 s on 8 vCPUs (AMD EPYC).", "the phases, bands and saddle relaxed again in PBEsol, in our DFT code, with steps from PET-MAD (96 atoms): 591 s on 8 vCPUs (Intel Xeon).", "PBEsol single points in our DFT code, with a search for lower electronic states (96 atoms): 79 s on 8 vCPUs (AMD EPYC).", "the phases, bands and saddle relaxed again in LDA, in our DFT code, with steps from PET-MAD (96 atoms): 578 s on 8 vCPUs (Intel Xeon).", "LDA single points in our DFT code, with a search for lower electronic states (96 atoms): 96 s on 8 vCPUs (AMD EPYC).", "HSE06 single points in our DFT code, with a search for lower electronic states (96 atoms): 30 s on one H100."]}